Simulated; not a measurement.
{"formula": "Hf(O2)(SO4)", "space_group": "Pnma", "property": "band gap", "method": {"name": "HSE06, without phonons or spin–orbit coupling, but for the values that name the coupling", "program": "dft", "known_error": "In our tests on crystals other than halides to which it gave 4 to 6 eV, HSE06 missed 14 measured band gaps by 0.4 eV on average, nearly always too narrow, and 28 edges of absorption by as much, either way."}, "notes": ["The change that spin–orbit coupling makes to the gap is from HSE06 made self-consistent with it.", "Coordinates of k are in the reciprocal axes of the conventional cell."], "values": {"band_gap_eV": 4.94, "gap_type": "direct", "valence_top_at": "zone-boundary point k = (0, 0, 0.5)", "conduction_bottom_at": "zone-boundary point k = (0, 0, 0.5)", "least_direct_gap_eV": 4.94, "band_gap_with_spin_orbit_eV": 4.94, "least_direct_gap_with_spin_orbit_eV": 4.94}, "structure": {"cell": {"a": 11.32, "b": 5.641, "c": 6.813}, "sites": [["Hf", "4c", 0.0703, 0.25, 0.1654], ["S", "4c", 0.3559, 0.25, 0.9545], ["O", "4c", 0.2523, 0.25, 0.0827], ["O", "4c", 0.4635, 0.25, 0.0749], ["O", "8d", 0.0539, 0.0006, 0.9348], ["O", "8d", 0.1472, 0.5373, 0.3304]], "relaxed_in": "r²SCAN", "starting_structure": "a calculated one from the Materials Project"}, "ground_state": {"method": "r²SCAN", "program": "dft", "energy_above_hull_meV_per_atom": 98, "band_gap_eV": 3.57, "band_gap_with_spin_orbit_eV": 3.56, "magnetic_order": "none"}, "notes_on_the_results": {"notes": ["The valence bands are as high at the zone-boundary point k = (0.5, 0, 0.5), to within 0.01 eV."]}, "run_times": {"this_property": ["HSE06 single point with band energies, 2 runs (32 atoms): 20 s (12 k-points, bands at 1 k-point) and 98 s (18 k-points, bands at 6 k-points) on 16 vCPUs.", "HSE06+SOC single point with band energies (32 atoms, 12 k-points, bands at 1 k-point): 63 s on 32 vCPUs (AMD EPYC).", "Together these used 65 vCPU-minutes."]}}